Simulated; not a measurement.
{"formula": "Co3Ni2Rh2", "space_group": "C2/m", "property": "plasma frequency and Fermi velocity", "method": {"name": "r²SCAN", "program": "The DFT code and BoltzTraP2 26.3.1", "known_error": "In our tests on 28 metals, its plasma frequencies missed the measured ones by 13% in the median and were mostly too high, most of all in the magnets Fe and FeSn, at 1.7 and 2.6 times the measured."}, "notes": ["BoltzTraP2 interpolated the bands from 5330 irreducible k-points. The sums over the Fermi surface are at 300 K, without spin–orbit coupling. The plasma frequency is Drude's, unscreened. All electrons are taken to have one mean free path λ, which isn't calculated. Correlations that make electrons heavier are left out.", "These are the figures of the magnetic order that is given, and can change much with that order.", "The remaining notes are on the crystal's structure and ground state.", "r²SCAN puts the magnetic metals Cr, Fe and Co too low in energy beside many of their compounds, so one that has been made can seem unstable, most of all where that element is among its competing phases.", "r²SCAN can give a metal moments that are too large, or that the real one lacks, and can choose the wrong order."], "caution": "The crystal's structure or ground state is in some doubt; see the notes after the results.", "structure": {"cell": {"a": 8.045, "b": 3.594, "c": 5.776, "beta": 98.34}, "sites": [["Co", "2a", 0, 0, 0], ["Co", "4i", 0.2859, 0, 0.855], ["Ni", "4i", 0.1465, 0, 0.4286], ["Rh", "4i", 0.427, 0, 0.2785]], "relaxed_in": "r²SCAN", "starting_structure": "a calculated one from the Alexandria database"}, "values": {"plasma_frequency_eV": 5.1, "rms_fermi_velocity_1e5_m_per_s": 3.78, "resistivity_times_mean_free_path_1e-16_ohm_m2": 9.43, "lowest_plasma_frequency_eV": 4.62, "highest_plasma_frequency_eV": 5.59, "resistivity_times_mean_free_path_along_best_axis_1e-16_ohm_m2": 8.4, "resistivity_times_mean_free_path_along_worst_axis_1e-16_ohm_m2": 11.6, "spin_polarisation_of_current_percent": 38}, "ground_state": {"method": "r²SCAN", "program": "dft", "energy_above_hull_meV_per_atom": 29, "magnetic_order": "ferromagnetic"}, "notes_on_the_results": {"notes": ["The plasma frequency is 5.59 eV at 4° from a, 5.03 along b and 4.62 at 4° from the normal to the ab plane, with a root mean square of 5.10.", "The resistivity times λ is 8.40 × 10⁻¹⁶ Ω m² at 4° from a, 8.85 along b and 11.6 at 4° from the normal to the ab plane, with a harmonic mean of 9.43.", "The mean plasma frequency is 4.24 eV for the majority spin and 2.83 eV for the minority spin, which add in squares. In these sums the two spins have 0.12 and 0.70 states per eV and atom, with root-mean-square velocities of 8.36 and 2.27 × 10⁵ m/s. With one relaxation time, the current's spin polarisation is 38%, in favour of the majority spin.", "The remaining notes are on the crystal's structure and ground state.", "The ground state leaves out spin–orbit coupling, which is strong on Rh, and can change or remove the moments, and with them the order and any gap."]}, "run_times": {"this_property": ["r²SCAN single point with band energies, 21 runs (7 atoms, 1,296 k-points, spin-polarised): from 23 s (bands at 455 k-points) to 35 s (bands at 485 k-points) on 16 vCPUs (AMD EPYC), summing to 10 min.", "BoltzTraP2, band interpolation and Boltzmann transport, 3 runs (7 atoms): from 23 s (15 bands, 262 irreducible k-points) to 44 s (17 bands, 1,822 irreducible k-points) on 4 vCPUs (Intel Xeon), summing to 1.7 min.", "BoltzTraP2, band interpolation and Boltzmann transport (7 atoms, 17 bands, 5,330 irreducible k-points): 88 s on 32 vCPUs (AMD EPYC).", "Together these used 3.6 vCPU-hours."]}}